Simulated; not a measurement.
{"film": "amorphous SiBCN with 8% H", "gas": "NO", "method": "Plane-wave PAW DFT in VASP 6.6.1, at Γ, in fixed periodic cells with one neutral molecule or atom of the gas. The learned potential PET-MAD-S 1.6, with D3, proposed the sites and paths, and chose the optimiser's steps. It knows no spin, so it was shown N₂ in place of NO. The search can therefore miss places where NO takes an electron from the film or reacts with it. Any structure here was then relaxed on r²SCAN+rVV10's own forces, with a cutoff of 400 eV and VASP's standard PAW datasets for most non-metals. Those settings also gave the vibrations, and leave multiple bonds such as N₂'s about 1% too long. Energies are single points at those structures, with more accurate datasets and a cutoff of 600 eV, in r²SCAN+rVV10, rev-vdW-DF2, PBE0-D3(BJ) and r²SCAN. The last lacks long-range dispersion, and any of them may prefer another site or path than the first's. NO is held in its doublet, and DFT tried it both ways round at each proposed place. Energies have no zero-point or thermal term, unless they say so.", "cells": "The film is modelled by 5 periodic cells, with no surface, which were chosen from 12 for a low energy and a wide gap. Each was built from chosen groups, with no dangling bond, by Wooten, Winer and Weaire's bond switching on our own rough springs, at a chosen 2.3 g/cm³, so its chemistry is assumed, and a deposited film has more defects. The learned potential PET-MAD-S 1.6 then relaxed each, with or without a brief anneal, and kept whichever of 20 or more local disturbances lowered it, and r²SCAN+rVV10 relaxed it to zero stress. Relaxing them broke a few bonds in four of the five, so their gaps may be those of defects. This case tried 5 of them, with their atoms relaxed again in VASP.", "check_against_measurements": "This case has no verdict of its own. r²SCAN+rVV10's medians, with zero-point energy, were compared with measurements by marks that were set beforehand. For He, Ne, H₂, O₂, Ar and N₂ in plain, melt-quenched amorphous SiO₂ they're 0.07 eV from silica glass's heats of solution on average, and five bind too strongly. That passes the mark of 0.1 eV, but is 64% of their mean size, so it shows little more than that they're small. SiO₂ of ordinary density that was built by bond switching does the same.", "known_errors": "These are in r²SCAN+rVV10, with percentages of the values' mean size. A case's cells scatter by 0.12 eV (33%) on average, as a standard deviation, so a median of five is itself rough. In cells of 22 films, nearly all of light elements, eight k-points, relaxing at the final settings, or single points in a second code (our DFT code) each moved the value by at most 0.006 eV (under 2%) on average, as did eight copies of the cell with one molecule, in the learned potential. A harder search from another seed found a site more than 0.05 eV lower in 1 of 30 cells, by 0.38 eV (57% of that one).", "film_alone": {"atoms_in_a_cell": {"Si": 28, "B": 24, "N": 54, "C": 8, "H": 10}, "density_g_per_cm3": 2.39, "median_gap_at_Γ_eV": {"r²SCAN+rVV10": 2.67, "rev-vdW-DF2": 2.27, "PBE0-D3(BJ)": 4.09, "r²SCAN": 2.69}}, "definitions": "A cell's energy of solution is that of moving one molecule or atom from the vacuum to the lowest site found in that cell, and is negative where it binds. The gas has to stay whole, with no new covalent bond, though it may bind to a metal's ion, and H₂O, NH₃, HF and H₂ to any cation. The potential relaxed it from dozens of starts in each cell, and r²SCAN+rVV10 from the lowest few of those. A real film also has rare sites that cells so small lack, which could hold the first of a gas more tightly. The gas's vibrations are harmonic, with the film held. One whose force constant is negative or under 0.05 eV/Å² is listed as soft, and is raised to that wherever it's used. The film's strain energy is that of its atoms as they stand, with the gas taken away, minus the relaxed film's. Two of the film's atoms count as bonded up to 0.33 Å beyond their covalent radii's sum, but not a metal to a metal, Si or Ge, nor two cations that only share an edge. A bond is listed as broken or made only if their distance also changes by more than 0.5 Å.", "cells_with_a_value": 5, "doubts": ["Some of these results are doubtful; see the notes after them."], "free_gas_in_r²SCAN+rVV10": {"bonds_Å": [1.165], "wavenumbers_per_cm": [1990]}, "median_energy_of_solution_eV": {"r²SCAN+rVV10": -0.48, "rev-vdW-DF2": -0.44, "PBE0-D3(BJ)": -0.32, "r²SCAN": -0.19}, "methods_with_dispersion_agree": {"on_the_sign": true, "spread_eV": 0.16, "as_a_percent_of_r²SCAN+rVV10's": 33}, "r²SCAN+rVV10's_median_with_the_gas's_zero-point_energy_eV": -0.45, "by_cell": {"cell 1": {"energy_above_the_free_gas_eV": {"r²SCAN+rVV10": -0.51, "rev-vdW-DF2": -0.5, "PBE0-D3(BJ)": -0.39, "r²SCAN": -0.21}, "r²SCAN+rVV10": {"zero-point_energy_above_the_free_gas's_eV": 0.03, "gas's_wavenumbers_per_cm": ["soft", 100, 110, 150, 160, 1940], "gas's_bonds_Å": [1.166], "nearest_contacts_Å": "N···N 2.73, O···H 2.77, N···Si 2.84, N···B 2.85, N···N 2.99, O···N 3.03", "gas's_Bader_charge": -0.07, "gas's_share_of_its_free_spin": 0.96, "from_its_centre_to_the_untouched_film's_nearest_atom_Å": 2.88, "film's_largest_move_Å": "B 0.75", "film's_strain_energy_eV": 0.02, "film's_bonds_changed": {"made": {"B–N": 1}}, "gas's_atoms_from_its_centre_Å": "N 0.25 0.28 -0.50; O -0.22 -0.24 0.44", "film's_atoms_within_4_Å_of_that_centre": "N 2.16 1.95 0.50; N -2.26 -0.42 -2.18; H 0.09 -1.83 2.69; Si -0.13 2.41 -2.34; N -3.21 1.08 0.16; N 1.05 -1.53 2.87; B 2.14 0.53 -2.62; Si -3.30 -0.36 -0.87; B -1.64 -1.70 -2.57; N -3.01 -1.77 0.09; N -1.87 2.39 -1.76; N 1.56 1.88 -2.65; B 2.36 1.91 1.95; N 3.25 0.36 -1.73; N 0.45 3.56 -1.02; C 1.57 1.51 3.13; B 2.07 -2.34 2.24; Si 3.43 1.62 -0.64; N 2.25 -2.63 -1.80; H 0.55 -3.54 1.63; Si -2.33 1.19 -2.94; B -2.54 -3.01 -0.53; C -0.72 1.19 -3.72"}}, "cell 2": {"energy_above_the_free_gas_eV": {"r²SCAN+rVV10": -0.5, "rev-vdW-DF2": -0.46, "PBE0-D3(BJ)": -0.4, "r²SCAN": -0.22}, "r²SCAN+rVV10": {"zero-point_energy_above_the_free_gas's_eV": 0.03, "gas's_wavenumbers_per_cm": [70, 90, 100, 130, 150, 1990], "gas's_bonds_Å": [1.161], "nearest_contacts_Å": "N···H 2.44, N···Si 2.91, N···N 2.94, O···N 3.17, O···N 3.19, N···N 3.25", "gas's_Bader_charge": -0.03, "gas's_share_of_its_free_spin": 0.95, "from_its_centre_to_the_untouched_film's_nearest_atom_Å": 3.01, "film's_largest_move_Å": "Si 0.03", "film's_strain_energy_eV": 0.01, "film's_bonds_changed": "none", "gas's_atoms_from_its_centre_Å": "N 0.09 -0.61 -0.06; O -0.08 0.53 0.05", "film's_atoms_within_4_Å_of_that_centre": "H -0.11 -2.87 -0.96; N -0.50 0.04 -3.24; N 0.82 -0.27 3.22; Si 0.29 -3.08 1.46; N 2.22 0.29 -2.63; N -1.69 0.65 2.97; Si -0.76 -0.80 3.30; N -0.17 -3.53 -0.18; N 1.35 2.98 -1.38; N -0.97 -2.36 2.52; N 1.94 -2.41 1.92; N -1.83 2.98 -1.03; B -0.79 1.40 -3.38; Si 2.29 -0.95 2.80; H 3.63 0.10 1.14; N -3.14 -0.73 -2.08; Si 1.79 2.03 -2.75; N -1.19 3.28 1.76; N 3.31 0.33 2.09; Si -0.34 3.66 -1.54"}}, "cell 3": {"energy_above_the_free_gas_eV": {"r²SCAN+rVV10": -0.44, "rev-vdW-DF2": -0.43, "PBE0-D3(BJ)": -0.32, "r²SCAN": -0.17}, "r²SCAN+rVV10": {"zero-point_energy_above_the_free_gas's_eV": 0.03, "gas's_wavenumbers_per_cm": [50, 70, 80, 100, 190, 1910], "gas's_bonds_Å": [1.171], "nearest_contacts_Å": "O···H 2.35, N···H 2.49, N···N 2.68, N···H 3.12, N···B 3.19, O···N 3.22", "gas's_Bader_charge": -0.07, "gas's_share_of_its_free_spin": 0.97, "from_its_centre_to_the_untouched_film's_nearest_atom_Å": 2.65, "film's_largest_move_Å": "H 0.03", "film's_strain_energy_eV": 0.01, "film's_bonds_changed": "none", "gas's_atoms_from_its_centre_Å": "N 0.02 -0.37 -0.50; O -0.02 0.32 0.44", "film's_atoms_within_4_Å_of_that_centre": "H -1.25 1.15 -2.01; H -1.11 2.40 0.36; N 1.73 0.72 -2.25; N 3.23 0.65 -0.26; B 2.95 0.22 -1.62; N 2.59 -0.88 2.00; N 0.39 2.98 -1.63; N -1.89 1.94 -2.13; B 1.54 2.18 -2.19; N -1.56 3.11 0.94; H -0.36 -0.16 3.64; H -0.71 -1.20 -3.43; B 2.51 -2.78 -0.26; Si 3.72 -0.60 0.81; N 0.51 0.32 3.86; N 2.18 -2.84 -1.67; N -0.53 -0.32 -3.92; N -3.43 1.42 1.47"}}, "cell 4": {"energy_above_the_free_gas_eV": {"r²SCAN+rVV10": -0.48, "rev-vdW-DF2": -0.44, "PBE0-D3(BJ)": -0.31, "r²SCAN": -0.17}, "r²SCAN+rVV10": {"zero-point_energy_above_the_free_gas's_eV": 0.03, "gas's_wavenumbers_per_cm": [50, 100, 120, 140, 230, 1890], "gas's_bonds_Å": [1.173], "nearest_contacts_Å": "O···H 2.48, N···N 2.60, N···H 2.66, O···H 2.76, O···H 2.90, O···N 2.94", "gas's_Bader_charge": -0.12, "gas's_share_of_its_free_spin": 0.96, "from_its_centre_to_the_untouched_film's_nearest_atom_Å": 2.7, "film's_largest_move_Å": "H 0.05", "film's_strain_energy_eV": 0.01, "film's_bonds_changed": "none", "gas's_atoms_from_its_centre_Å": "N 0.38 -0.34 -0.37; O -0.33 0.30 0.32", "film's_atoms_within_4_Å_of_that_centre": "H -2.01 -1.78 -0.38; H 0.55 1.74 2.13; N 0.32 0.78 -2.71; H 1.02 0.06 2.88; N -0.49 2.75 -1.30; B 0.46 2.14 -2.20; H 2.99 -0.29 -0.83; N 0.67 -2.94 1.12; N 1.59 -0.81 2.72; Si 0.46 -2.04 2.53; N -1.23 -1.84 2.49; B -1.09 0.45 -3.15; N -1.91 -2.79 -0.45; Si -0.25 -3.39 -0.28; N 0.34 1.58 3.12; H -1.21 -2.28 -2.38; N -2.31 0.99 -2.49; B -2.07 2.59 1.30; N 0.93 -3.16 -1.59; B 0.77 -2.32 -2.80; Si 0.05 3.76 0.00; N 1.74 3.39 -0.12; N -0.90 3.44 1.43; N -2.50 1.74 2.33; B -2.27 -1.10 3.04; N -0.66 -2.18 -3.25; N -2.91 2.74 0.17; Si -1.32 1.44 3.48"}}, "cell 5": {"energy_above_the_free_gas_eV": {"r²SCAN+rVV10": -0.43, "rev-vdW-DF2": -0.44, "PBE0-D3(BJ)": -0.15, "r²SCAN": -0.19}, "r²SCAN+rVV10": {"zero-point_energy_above_the_free_gas's_eV": 0.01, "gas's_wavenumbers_per_cm": ["soft", 80, 90, 120, 140, 1620], "gas's_bonds_Å": [1.197], "nearest_contacts_Å": "O···H 2.24, O···H 2.37, O···H 2.47, N···N 3.09, N···Si 3.11, O···N 3.17", "gas's_Bader_charge": -0.28, "gas's_share_of_its_free_spin": 1.23, "from_its_centre_to_the_untouched_film's_nearest_atom_Å": 2.62, "film's_largest_move_Å": "N 0.15", "film's_strain_energy_eV": 0.09, "film's_bonds_changed": "none", "gas's_atoms_from_its_centre_Å": "N 0.22 -0.59 0.09; O -0.19 0.52 -0.08", "film's_atoms_within_4_Å_of_that_centre": "H -2.53 0.42 0.33; H 0.11 2.30 1.25; H -1.92 1.43 -1.58; N 2.73 0.96 1.45; N 3.11 -0.40 -1.00; N -1.26 -0.48 3.08; Si 3.25 -0.61 0.75; B 0.09 -0.91 3.28; N -3.41 0.05 0.00; N 0.42 2.69 2.16; H -1.48 0.51 3.14; Si 1.53 1.60 2.88; N 1.24 -0.02 3.43; H -3.24 -1.59 -0.97; N -2.81 1.34 -2.07; B 3.29 0.91 -1.58; N 2.76 -1.78 1.92; N -2.02 -2.77 1.76; B 3.20 2.10 0.63"}}}, "notes_on_the_results": {"doubts": ["The gas broke up or bonded to the film in r²SCAN+rVV10's runs at 1 of 14 sites. Those runs are left out. Many starts force it into tight places, so that share isn't a likelihood. Such a reaction could hold it more tightly, or carry it through in another form.", "At cell 1's lowest site, the film has settled 0.04 eV below its first form, even with the gas taken out, so that energy counts from the settled film.", "At cell 5's lowest site, the relaxation stopped at its limit, with forces of up to 0.04 eV/Å.", "At cell 5's lowest site, r²SCAN+rVV10's gap is only 0.02 eV, so another electronic state may be lower."]}, "run_times": ["r²SCAN+rVV10 relaxation and vibrations of the free gas, in VASP (2 atoms): 623 s on 16 vCPUs (Intel Xeon).", "single points in r²SCAN+rVV10, then rev-vdW-DF2, then r²SCAN, then PBE0-D3(BJ), in VASP, 16 runs (2 to 126 atoms): 379 to 12,274 s each on 16 vCPUs (AMD EPYC, Intel Xeon).", "r²SCAN+rVV10 relaxation of the film alone, in VASP, 8 runs (124 atoms): 172 to 258 s each on 16 vCPUs (AMD EPYC, Intel Xeon).", "the search for sites and paths with the learned potential PET-MAD-S 1.6, 5 runs (126 atoms): 2,247 to 3,935 s each on 16 vCPUs (AMD EPYC).", "r²SCAN+rVV10 relaxation of the gas at a site, in VASP, 28 runs (126 atoms): 339 to 18,887 s each on 16 vCPUs (AMD EPYC, Intel Xeon).", "r²SCAN+rVV10 search for the saddle at a top, in VASP, 17 runs (126 atoms): 834 to 4,376 s each on 16 vCPUs (AMD EPYC, Intel Xeon).", "r²SCAN+rVV10 relaxations from both sides of the highest top, in VASP, 4 runs (126 atoms): 1,151 to 3,525 s each on 16 vCPUs (AMD EPYC, Intel Xeon).", "single points in r²SCAN+rVV10, in VASP, 9 runs (124 atoms): 180 to 359 s each on 16 vCPUs (AMD EPYC, Intel Xeon).", "r²SCAN+rVV10 vibrations of the gas in the held film, in VASP, 8 runs (126 atoms): 1,083 to 1,843 s each on 16 vCPUs (AMD EPYC).", "relaxations from both sides of a top, in VASP, with no result as it passed its time limit: 28,804 s on 16 vCPUs (AMD EPYC).", "r²SCAN+rVV10 relaxations from both sides of the highest top, in VASP (126 atoms): 28,104 s on 32 vCPUs (AMD EPYC).", "the gas's vibrations in the held film, in VASP, with no result as it passed its time limit: 14,404 s on 16 vCPUs (AMD EPYC).", "r²SCAN+rVV10 vibrations of the gas in the held film, in VASP (126 atoms): 11,707 s on 32 vCPUs (AMD EPYC)."]}